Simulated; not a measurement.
{"formula": "SmBiW2O9", "space_group": "Pnma", "property": "an insulator's quasiparticle gap, as photoemission measures it", "method": {"name": "G₀W₀, starting from the crystal as relaxed in r²SCAN", "program": "dft", "settings": {"start": "PBE"}, "as_run": ["G₀W₀ from PBE, by the DFT code, on the structure that r²SCAN relaxed in the DFT code, with the screening's full dependence on frequency and without spin–orbit coupling or phonons."], "by_quantity": ["band gap, least direct gap: G₀W₀ from PBE"], "in_general": "One step of many-body perturbation theory corrects a starting functional's band edges for screened exchange and correlation. Excitons, phonons and spin–orbit coupling, which usually lower absorption edges, are left out. Started from r²SCAN it averaged 0.1 eV above 24 simple solids' measured gaps, and started from HSE06 0.3, scattering by 0.2. From r²SCAN, shallow filled d levels left gaps too narrow, by 1.4 eV in CuCl and 0.5 in ZnO, probably partly because our basis is incomplete. The DFT code calculates the quasiparticle levels. Our own scripts extrapolate them in plane waves and k-points, interpolate the corrections onto the crystal's denser bands, and for heavy atoms may estimate spin–orbit coupling from its effect in r²SCAN.", "caveats": ["One step of GW depends on its start. From PBE it usually leaves gaps too narrow, most with shallow filled d levels, or where it more than doubles PBE's gap.", "Our PAW files hold the 4f electrons of Sm in the core, as those of a trivalent ion, so its 4f moments and levels are left out unless a method treats that shell by name."]}, "notes": ["G₀W₀ from PBE, by the DFT code, on the structure that r²SCAN relaxed in the DFT code, with the screening's full dependence on frequency and without spin–orbit coupling or phonons."], "caution": "Some of these results are doubtful; see the notes after them.", "values": {"band_gap_by_G₀W₀_from_PBE_in_eV": 4.56, "least_direct_gap_by_G₀W₀_from_PBE_in_eV": 4.67, "excess_of_the_least_direct_gap_over_the_band_gap_by_G₀W₀_from_PBE_in_eV": 0.11}, "structure": {"cell": {"a": 32.444, "b": 5.67, "c": 4.005}, "sites": [["Sm", "4c", 0.167, 0.25, 0.2313], ["Bi", "4c", 0.0273, 0.25, 0.8032], ["W", "4c", 0.2938, 0.25, 0.2962], ["W", "4c", 0.422, 0.25, 0.7955], ["O", "4c", 0.24, 0.25, 0.2226], ["O", "4c", 0.2978, 0.25, 0.7402], ["O", "4c", 0.4277, 0.25, 0.2397], ["O", "8d", 0.0284, 0.5228, 0.2332], ["O", "8d", 0.1114, 0.5041, 0.2325], ["O", "8d", 0.1789, 0.0237, 0.7271]], "relaxed_in": "r²SCAN", "starting_structure": "a measured one from the Crystallography Open Database"}, "notes_on_the_results": {"notes": ["Band gap by G₀W₀: 4.56 eV, indirect, from a point near k = (0.35, 0.35, 0.5) to a point near k = (0, 0, 0.39). The least direct gap is 4.67 eV, at a point near k = (0, 0, 0.44). In r²SCAN the conduction-band bottom lies elsewhere, at Γ. G₀W₀ puts the band there 0.34 eV above its own bottom. Here k is in the reciprocal axes of the conventional cell.", "In PBE, G₀W₀'s two edge states lie 3.16 eV apart. With bare exact exchange in place of PBE's exchange and correlation they would lie 12.2 eV apart, so screening takes back 7.6 eV. The quasiparticles' weights Z are 0.75 at the top and 0.81 at the bottom.", "Convergence: 12 k-points, with the screening and the empty bands cut off at 100 eV, give an unconverged 4.24 eV. Extrapolating the mesh, from 6 and 12 points, changes that by +0.05 eV. Extrapolating the basis, by runs with harder PAW files and cutoffs of up to 260 eV on a coarser mesh, and by a remainder that is fitted to higher cutoffs in small cells, changes it by +0.27 eV. An edge lies between the mesh's points, where the correction is interpolated. The numerical error is about ±0.13 eV, mostly from interpolating between the mesh's k-points.", "The 4f electrons of Sm are held in the core, so this is the gap between the other bands, and any 4f level inside it is missed. There is no harder PAW file with that core, so every run has the usual one for Sm. Spin–orbit coupling on Bi and W can narrow the gap by tenths of an eV or more where their p or d states form a band edge, above all a degenerate one, and any change that the coupling has been found to make in this crystal's gap by another method is a guide to how much."], "on_the_method": {"caveats": ["An edge lies between the mesh's points, where the correction is interpolated. The numerical error is about ±0.13 eV, mostly from interpolating between the mesh's k-points."], "uncertainty_of_the_calculation": {"band gap": "0.13 eV"}}}, "run_times": {"this_calculation": ["G₀W₀@PBE quasiparticle energies with their ground state, 3 runs (52 atoms): from 5.8 min (2 k-points, 1,889 bands, 100 eV screening cutoff) to 24 min (6 k-points, 1,889 bands, 100 eV screening cutoff) on 16 vCPUs (AMD EPYC), summing to 42 min.", "G₀W₀@PBE quasiparticle energies with their ground state, 3 runs (52 atoms): from 18 min (2 k-points, 3,834 bands, 165 eV screening cutoff) to 1.7 h (2 k-points, 7,302 bands, 260 eV screening cutoff) on 60 vCPUs (AMD EPYC), summing to 2.5 h.", "r²SCAN single point with band energies (52 atoms, 20 k-points, bands at 6 k-points): 12 s on 16 vCPUs (AMD EPYC).", "Together these used 162 vCPU-hours."]}}